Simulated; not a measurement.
{"formula": "C12H11NO6", "space_group": "P-1", "property": "Bader charges", "method": {"name": "r²SCAN+rVV10, with Bader's analysis of the density", "program": "our DFT code", "known_error": "In our tests on over 100 crystals, our DFT code's and VASP's mean charges of an element differed by 0.01 e in the median, and by about 0.3 e at most, in perchlorates, where our DFT code's match a calculation with all the electrons."}, "notes": ["Sites are numbered by element in the order of the structure's list, and are given only where an element's atoms differ by 0.05 e or more.", "A Bader charge is not an oxidation state: in a salt it's usually smaller, and in an alloy it also counts how the atoms share the space.", "Our own script averages the atoms' charges, and gives any maximum of the density on a bond between two like atoms of a non-metal or metalloid to those atoms.", "The remaining notes are on the crystal's structure and ground state.", "In a crystal of molecules, the gap in r²SCAN+rVV10 was typically 35 to 45% narrower than by G₀W₀ in our tests."], "values": {"mean_charges_e": {"C": 0.37, "H": 0.09, "O": -0.96, "N": 0.36}, "charges_of_unlike_sites_e": {"C1": 0.01, "C2": 0.0, "C3": 0.03, "C4": 1.68, "C5": -0.01, "C6": 0.37, "C7": 0.01, "C8": -0.02, "C9": 0.23, "C10": 0.01, "C11": 0.42, "C12": 1.66, "H1": 0.08, "H2": 0.11, "H3": 0.08, "H4": 0.1, "H5": 0.07, "H6": 0.05, "H7": 0.1, "H8": 0.11, "H9": 0.08, "H10": 0.14, "H11": 0.08, "O1": -1.15, "O2": -1.21, "O3": -0.5, "O4": -1.23, "O5": -1.15, "O6": -0.5}, "mean_basin_volumes_Å3": {"C": 9.0, "H": 6.2, "O": 15.8, "N": 7.0}}, "structure": {"cell": {"a": 7.671, "b": 7.648, "c": 10.717, "alpha": 88.02, "beta": 85.86, "gamma": 63.14}, "sites": [["C", "2i", 0.0454, 0.2109, 0.0076], ["C", "2i", 0.0533, 0.1559, 0.8826], ["C", "2i", 0.0967, 0.7374, 0.1936], ["C", "2i", 0.1029, 0.2131, 0.2994], ["C", "2i", 0.1191, 0.6218, 0.9457], ["C", "2i", 0.1527, 0.7502, 0.5497], ["C", "2i", 0.2135, 0.0887, 0.0772], ["C", "2i", 0.2432, 0.0824, 0.1998], ["C", "2i", 0.2555, 0.5716, 0.1447], ["C", "2i", 0.2691, 0.5117, 0.022], ["C", "2i", 0.3784, 0.2114, 0.5856], ["C", "2i", 0.4332, 0.9302, 0.2407], ["H", "2i", 0.0925, 0.6726, 0.4976], ["H", "2i", 0.0911, 0.7795, 0.2894], ["H", "2i", 0.1291, 0.5709, 0.8511], ["H", "2i", 0.1796, 0.027, 0.8461], ["H", "2i", 0.1761, 0.8577, 0.4914], ["H", "2i", 0.2765, 0.1476, 0.5882], ["H", "2i", 0.2896, 0.6472, 0.588], ["H", "2i", 0.3359, 0.9803, 0.0207], ["H", "2i", 0.3156, 0.3446, 0.641], ["H", "2i", 0.3925, 0.3794, 0.9875], ["H", "2i", 0.4143, 0.2394, 0.4895], ["O", "2i", 0.0157, 0.8596, 0.6518], ["O", "2i", 0.1019, 0.3631, 0.3331], ["O", "2i", 0.4135, 0.5288, 0.326], ["O", "2i", 0.4347, 0.1821, 0.8291], ["O", "2i", 0.4405, 0.9295, 0.365], ["O", "2i", 0.4708, 0.7109, 0.8065], ["N", "2i", 0.41, 0.4551, 0.2267]], "relaxed_in": "r²SCAN+rVV10", "starting_structure": "a measured one from the Crystallography Open Database"}, "ground_state": {"method": "r²SCAN+rVV10", "program": "our DFT code", "energy_above_hull_meV_per_atom": 356, "magnetic_order": "none"}, "run_times": {"this_property": ["Our DFT code, r²SCAN+rVV10 single point with Bader charges (60 atoms, 75 k-points): 35 s on 16 vCPUs (AMD EPYC)."]}}